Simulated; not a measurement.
{"formula": "BaSrCuSi3", "space_group": "Fmmm", "property": "electric field gradients and quadrupole couplings", "method": {"name": "r²SCAN", "program": "dft", "known_error": "In our tests on 74 crystals, 83 quadrupole couplings of various elements lay typically 10% from the measured ones, and within 25% four times in five, though small ones can be far off."}, "notes": ["The gradients are for atoms at rest. Vzz is the tensor's principal value of largest size. A coupling is the size of eQVzz/h, for the isotope's tabulated quadrupole moment Q (Stone, IAEA, INDC(NDS)-0833, 2021). A site's number counts its element's sites in the structure's order."], "caution": "Some of these results are doubtful; see the notes after them.", "structure": {"cell": {"a": 8.244, "b": 9.677, "c": 14.436}, "sites": [["Ba", "8f", 0.25, 0.25, 0.25], ["Sr", "8h", 0, 0.2437, 0], ["Cu", "8i", 0, 0, 0.3347], ["Si", "8i", 0, 0, 0.1642], ["Si", "16n", 0.2462, 0, 0.4179]], "relaxed_in": "r²SCAN", "starting_structure": "a calculated one from the Open Quantum Materials Database"}, "values": {"sites": {"Ba": {"Vzz_1e21_V_per_m2": 7.06, "asymmetry": 0.81, "isotope": "137Ba", "quadrupole_coupling_size_MHz": 40.3, "highest_NQR_line_MHz": 22.3}, "Sr": {"Vzz_1e21_V_per_m2": -1.8, "asymmetry": 0.25, "isotope": "87Sr", "quadrupole_coupling_size_MHz": 13.2, "highest_NQR_line_MHz": 2.2}, "Cu": {"Vzz_1e21_V_per_m2": 7.0, "asymmetry": 0.09, "Vzz_axis": "along b", "isotope": "63Cu", "quadrupole_coupling_size_MHz": 37.3, "highest_NQR_line_MHz": 18.7}, "Si1": {"Vzz_1e21_V_per_m2": 1.79, "asymmetry": 0.32}, "Si2": {"Vzz_1e21_V_per_m2": -1.75, "asymmetry": 0.85}}}, "ground_state": {"method": "r²SCAN", "program": "dft", "energy_above_hull_meV_per_atom": 18, "magnetic_order": "none"}, "notes_on_the_results": {"notes": ["By Löwdin's projections, Cu's d orbitals hold 9.73 electrons, and dxy + dx²−y² − (dxz + dyz)/2 − dz² is −0.04, with z along the axis of Vzz. These counts move charge from anions to cations, so they compare only between sites with like neighbours, and to about 0.03 electron. A positive imbalance makes Vzz more positive, but uneven p orbitals, which aren't counted, often outweigh it.", "At Ba, Sr, Si1 and Si2, a coarser mesh of k-points may change the gradient by up to a quarter, or by 0.04 × 10²¹ V/m² where it is small.", "Where the asymmetry is near 1, Vzz's sign and axis say little.", "The remaining notes are on the crystal's structure and ground state.", "Another structure of this formula, one from OQMD in space group Fmmm too but with its atoms arranged differently, lies 14 meV per atom below the crystal."]}, "run_times": {"this_property": ["r²SCAN single point with electric field gradients (12 atoms, 720 k-points): 17 s on 16 vCPUs (AMD EPYC).", "r²SCAN single point with electric field gradients (12 atoms, 300 k-points): 28 s on 4 vCPUs (AMD EPYC).", "r²SCAN single point (12 atoms, 300 k-points): 35 s on 4 vCPUs (AMD EPYC).", "Together these used 8.7 vCPU-minutes."]}}